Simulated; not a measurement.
{"series": "surface segregation, as the dopant changes (crystal: Si; face: (001)-2×1; cover: H; strain: strained by +3.0% in its plane)", "what_changes": "the dopant", "about": "These values are gathered from the members' own records, and the series may have further members that aren't given here. A pair of members is compared in the methods that have both. The methods disagree on it if two put it in opposite orders, each by more than any stated margin, and it's otherwise too close to tell if one is within that margin. Signs are counted likewise. A percentage is null where the mean size is within the margin. Agreement between methods doesn't show that they're right.", "quantities": [{"quantity": "the segregation energy from a deep layer to the lowest site in the outermost layer of the atoms that it replaces, with any cover left in place, in eV", "methods_and_checks": ["Plane-wave PAW DFT on slabs in the DFT code, with no zero-point terms. The structures were relaxed with r²SCAN+rVV10, and any other method is a single point on those. This sort of step missed our check against measurements. Against 6 measured segregation enthalpies on Si(001) and Ge(001), r²SCAN+rVV10 was off by 0.29 eV on average (53% of their mean size), and too low in 4. On the same structures the error was 0.30 eV (53%) in HSE06-D3(BJ), 0.26 eV (47%) in rev-vdW-DF2, 0.28 eV (51%) in RPBE. Of 9 differences over 0.3 eV between those cases, r²SCAN+rVV10 had the right sign in 8, and was off by 0.39 eV (72%) on average. The references are all one laboratory's, from growth that may not have reached equilibrium, and no compound was checked. RPBE has no dispersion term, so can put a state that dispersion binds, as it does a large adsorbed molecule, far too high. The methods' agreement is therefore also counted without it. "], "members": [{"member": "Al", "note": "The program warned of one of its states in HSE06-D3(BJ).", "r²SCAN+rVV10": 0.17, "HSE06-D3(BJ)": 0.21, "rev-vdW-DF2": 0.12, "RPBE": 0.13}, {"member": "As", "note": "The program warned of one of its states in HSE06-D3(BJ).", "r²SCAN+rVV10": 0.24, "HSE06-D3(BJ)": 0.25, "rev-vdW-DF2": 0.24, "RPBE": 0.22}, {"member": "Bi", "note": "The program warned of one of its states in HSE06-D3(BJ).", "r²SCAN+rVV10": 0.3, "HSE06-D3(BJ)": 0.4, "rev-vdW-DF2": 0.23, "RPBE": 0.23}, {"member": "C", "r²SCAN+rVV10": -1.09, "HSE06-D3(BJ)": -1.17, "rev-vdW-DF2": -0.99, "RPBE": -1.11}, {"member": "Ga", "note": "The program warned of one of its states in HSE06-D3(BJ).", "r²SCAN+rVV10": 0.35, "HSE06-D3(BJ)": 0.38, "rev-vdW-DF2": 0.29, "RPBE": 0.26}, {"member": "Ge", "r²SCAN+rVV10": 0.11, "HSE06-D3(BJ)": 0.1, "rev-vdW-DF2": 0.1, "RPBE": 0.09}, {"member": "In", "note": "The program warned of one of its states in HSE06-D3(BJ).", "r²SCAN+rVV10": 0.09, "HSE06-D3(BJ)": 0.15, "rev-vdW-DF2": -0.01, "RPBE": -0.07}, {"member": "N", "note": "Its own record lists a doubt.", "r²SCAN+rVV10": -1.32, "HSE06-D3(BJ)": -1.43, "rev-vdW-DF2": -1.15, "RPBE": -1.24}, {"member": "P", "note": "The program warned of one of its states in HSE06-D3(BJ).", "r²SCAN+rVV10": 0.0, "HSE06-D3(BJ)": -0.02, "rev-vdW-DF2": 0.03, "RPBE": -0.03}, {"member": "Pb", "r²SCAN+rVV10": 0.01, "HSE06-D3(BJ)": 0.07, "rev-vdW-DF2": -0.05, "RPBE": -0.06}, {"member": "S", "note": "Its own record lists a doubt. The program warned of one of its states in HSE06-D3(BJ).", "r²SCAN+rVV10": 0.29, "HSE06-D3(BJ)": 0.14, "rev-vdW-DF2": 0.38, "RPBE": 0.35}, {"member": "Sb", "note": "The program warned of one of its states in HSE06-D3(BJ).", "r²SCAN+rVV10": 0.29, "HSE06-D3(BJ)": 0.36, "rev-vdW-DF2": 0.26, "RPBE": 0.25}, {"member": "Sn", "r²SCAN+rVV10": -0.01, "HSE06-D3(BJ)": 0.02, "rev-vdW-DF2": -0.05, "RPBE": -0.06}, {"member": "Te", "note": "The program warned of one of its states in HSE06-D3(BJ).", "r²SCAN+rVV10": 0.68, "HSE06-D3(BJ)": 0.63, "rev-vdW-DF2": 0.66, "RPBE": 0.65}], "agreement": {"margin": 0.03, "all methods but RPBE": {"on_each_member's_sign": {"agree": 10, "disagree": 1, "too_close_to_tell": 3}, "on_each_pair's_order": {"agree": 73, "disagree": 9, "too_close_to_tell": 9}}, "all methods": {"on_each_member's_sign": {"agree": 10, "disagree": 2, "too_close_to_tell": 2}, "on_each_pair's_order": {"agree": 71, "disagree": 9, "too_close_to_tell": 11}}, "HSE06-D3(BJ) against r²SCAN+rVV10": {"on_each_member's_sign": {"agree": 11, "disagree": 0, "too_close_to_tell": 3}, "on_each_pair's_order": {"agree": 78, "disagree": 2, "too_close_to_tell": 11}, "mean_difference": -0.00143, "mean_absolute_difference_as_percent_of_the_mean_size": 16.6, "mean_absolute_difference_in_changes_between_members_as_percent_of_their_mean_size": 15.9}, "rev-vdW-DF2 against r²SCAN+rVV10": {"on_each_member's_sign": {"agree": 10, "disagree": 0, "too_close_to_tell": 4}, "on_each_pair's_order": {"agree": 78, "disagree": 2, "too_close_to_tell": 11}, "mean_difference": -0.00357, "mean_absolute_difference_as_percent_of_the_mean_size": 16.8, "mean_absolute_difference_in_changes_between_members_as_percent_of_their_mean_size": 15.9}, "RPBE against r²SCAN+rVV10": {"on_each_member's_sign": {"agree": 10, "disagree": 1, "too_close_to_tell": 3}, "on_each_pair's_order": {"agree": 76, "disagree": 2, "too_close_to_tell": 13}, "mean_difference": -0.0357, "mean_absolute_difference_as_percent_of_the_mean_size": 15.8, "mean_absolute_difference_in_changes_between_members_as_percent_of_their_mean_size": 11.9}}}, {"quantity": "the segregation energy from a deep layer to the lowest site in the second outermost layer of the atoms that it replaces, with any cover left in place, in eV", "methods_and_checks": ["Plane-wave PAW DFT on slabs in the DFT code, with no zero-point terms. The structures were relaxed with r²SCAN+rVV10, and any other method is a single point on those. This sort of step missed our check against measurements. Against 6 measured segregation enthalpies on Si(001) and Ge(001), r²SCAN+rVV10 was off by 0.29 eV on average (53% of their mean size), and too low in 4. On the same structures the error was 0.30 eV (53%) in HSE06-D3(BJ), 0.26 eV (47%) in rev-vdW-DF2, 0.28 eV (51%) in RPBE. Of 9 differences over 0.3 eV between those cases, r²SCAN+rVV10 had the right sign in 8, and was off by 0.39 eV (72%) on average. The references are all one laboratory's, from growth that may not have reached equilibrium, and no compound was checked. RPBE has no dispersion term, so can put a state that dispersion binds, as it does a large adsorbed molecule, far too high. The methods' agreement is therefore also counted without it. "], "members": [{"member": "Al", "note": "The program warned of one of its states in HSE06-D3(BJ).", "r²SCAN+rVV10": 0.03, "HSE06-D3(BJ)": 0.05, "rev-vdW-DF2": 0.02, "RPBE": 0.04}, {"member": "As", "note": "The program warned of one of its states in HSE06-D3(BJ).", "r²SCAN+rVV10": -0.06, "HSE06-D3(BJ)": -0.04, "rev-vdW-DF2": -0.06, "RPBE": -0.07}, {"member": "Bi", "note": "The program warned of one of its states in HSE06-D3(BJ).", "r²SCAN+rVV10": -0.24, "HSE06-D3(BJ)": -0.13, "rev-vdW-DF2": -0.28, "RPBE": -0.33}, {"member": "C", "r²SCAN+rVV10": -0.41, "HSE06-D3(BJ)": -0.44, "rev-vdW-DF2": -0.39, "RPBE": -0.43}, {"member": "Ga", "note": "The program warned of one of its states in HSE06-D3(BJ).", "r²SCAN+rVV10": 0.11, "HSE06-D3(BJ)": 0.12, "rev-vdW-DF2": 0.08, "RPBE": 0.08}, {"member": "Ge", "r²SCAN+rVV10": -0.02, "HSE06-D3(BJ)": -0.02, "rev-vdW-DF2": -0.03, "RPBE": -0.02}, {"member": "In", "r²SCAN+rVV10": -0.11, "HSE06-D3(BJ)": -0.09, "rev-vdW-DF2": -0.15, "RPBE": -0.16}, {"member": "N", "note": "Its own record lists a doubt.", "r²SCAN+rVV10": -1.1, "HSE06-D3(BJ)": -1.16, "rev-vdW-DF2": -0.98, "RPBE": -1.0}, {"member": "P", "note": "The program warned of one of its states in HSE06-D3(BJ).", "r²SCAN+rVV10": -0.1, "HSE06-D3(BJ)": -0.1, "rev-vdW-DF2": -0.09, "RPBE": -0.13}, {"member": "Pb", "r²SCAN+rVV10": -0.27, "HSE06-D3(BJ)": -0.22, "rev-vdW-DF2": -0.29, "RPBE": -0.27}, {"member": "S", "note": "Its own record lists a doubt. The program warned of one of its states in HSE06-D3(BJ).", "r²SCAN+rVV10": -0.43, "HSE06-D3(BJ)": -0.61, "rev-vdW-DF2": -0.24, "RPBE": -0.31}, {"member": "Sb", "note": "The program warned of one of its states in HSE06-D3(BJ).", "r²SCAN+rVV10": -0.11, "HSE06-D3(BJ)": -0.05, "rev-vdW-DF2": -0.12, "RPBE": -0.11}, {"member": "Sn", "r²SCAN+rVV10": -0.19, "HSE06-D3(BJ)": -0.15, "rev-vdW-DF2": -0.2, "RPBE": -0.19}, {"member": "Te", "note": "The program warned of one of its states in HSE06-D3(BJ).", "r²SCAN+rVV10": -0.35, "HSE06-D3(BJ)": -0.28, "rev-vdW-DF2": -0.35, "RPBE": -0.46}], "agreement": {"margin": 0.03, "all methods but RPBE": {"on_each_member's_sign": {"agree": 12, "disagree": 0, "too_close_to_tell": 2}, "on_each_pair's_order": {"agree": 77, "disagree": 4, "too_close_to_tell": 10}}, "all methods": {"on_each_member's_sign": {"agree": 12, "disagree": 0, "too_close_to_tell": 2}, "on_each_pair's_order": {"agree": 75, "disagree": 5, "too_close_to_tell": 11}}, "HSE06-D3(BJ) against r²SCAN+rVV10": {"on_each_member's_sign": {"agree": 12, "disagree": 0, "too_close_to_tell": 2}, "on_each_pair's_order": {"agree": 81, "disagree": 0, "too_close_to_tell": 10}, "mean_difference": 0.00929, "mean_absolute_difference_as_percent_of_the_mean_size": 19.0, "mean_absolute_difference_in_changes_between_members_as_percent_of_their_mean_size": 23.8}, "rev-vdW-DF2 against r²SCAN+rVV10": {"on_each_member's_sign": {"agree": 12, "disagree": 0, "too_close_to_tell": 2}, "on_each_pair's_order": {"agree": 81, "disagree": 3, "too_close_to_tell": 7}, "mean_difference": 0.0121, "mean_absolute_difference_as_percent_of_the_mean_size": 14.4, "mean_absolute_difference_in_changes_between_members_as_percent_of_their_mean_size": 19.9}, "RPBE against r²SCAN+rVV10": {"on_each_member's_sign": {"agree": 12, "disagree": 0, "too_close_to_tell": 2}, "on_each_pair's_order": {"agree": 82, "disagree": 1, "too_close_to_tell": 8}, "mean_difference": -0.00786, "mean_absolute_difference_as_percent_of_the_mean_size": 16.1, "mean_absolute_difference_in_changes_between_members_as_percent_of_their_mean_size": 21.9}}}, {"quantity": "the segregation energy from a deep layer to a bare top site, whose covering atom goes to the gas as half a molecule, in eV", "methods_and_checks": ["Plane-wave PAW DFT on slabs in the DFT code, with no zero-point terms. The structures were relaxed with r²SCAN+rVV10, and any other method is a single point on those. This sort of step missed our check against measurements. Against 6 measured segregation enthalpies on Si(001) and Ge(001), r²SCAN+rVV10 was off by 0.29 eV on average (53% of their mean size), and too low in 4. On the same structures the error was 0.30 eV (53%) in HSE06-D3(BJ), 0.26 eV (47%) in rev-vdW-DF2, 0.28 eV (51%) in RPBE. Of 9 differences over 0.3 eV between those cases, r²SCAN+rVV10 had the right sign in 8, and was off by 0.39 eV (72%) on average. The references are all one laboratory's, from growth that may not have reached equilibrium, and no compound was checked. RPBE has no dispersion term, so can put a state that dispersion binds, as it does a large adsorbed molecule, far too high. The methods' agreement is therefore also counted without it. "], "members": [{"member": "Al", "note": "The program warned of one of its states in HSE06-D3(BJ).", "r²SCAN+rVV10": -0.15, "HSE06-D3(BJ)": -0.33, "rev-vdW-DF2": -0.14, "RPBE": -0.23}, {"member": "As", "note": "The program warned of one of its states in HSE06-D3(BJ).", "r²SCAN+rVV10": -0.63, "HSE06-D3(BJ)": -0.58, "rev-vdW-DF2": -0.7, "RPBE": -0.91}, {"member": "Bi", "note": "The program warned of one of its states in HSE06-D3(BJ).", "r²SCAN+rVV10": -1.38, "HSE06-D3(BJ)": -1.26, "rev-vdW-DF2": -1.46, "RPBE": -1.67}, {"member": "Ga", "note": "The program warned of one of its states in HSE06-D3(BJ).", "r²SCAN+rVV10": -0.14, "HSE06-D3(BJ)": -0.34, "rev-vdW-DF2": -0.18, "RPBE": -0.33}, {"member": "In", "r²SCAN+rVV10": -0.5, "HSE06-D3(BJ)": -0.62, "rev-vdW-DF2": -0.55, "RPBE": -0.71}, {"member": "N", "note": "Its own record lists a doubt.", "r²SCAN+rVV10": -1.24, "HSE06-D3(BJ)": -1.24, "rev-vdW-DF2": -1.27, "RPBE": -1.39}, {"member": "P", "note": "The program warned of one of its states in HSE06-D3(BJ).", "r²SCAN+rVV10": -0.45, "HSE06-D3(BJ)": -0.43, "rev-vdW-DF2": -0.49, "RPBE": -0.73}, {"member": "S", "note": "Its own record lists a doubt. The program warned of one of its states in HSE06-D3(BJ).", "r²SCAN+rVV10": -1.21, "HSE06-D3(BJ)": -1.32, "rev-vdW-DF2": -1.07, "RPBE": -1.24}, {"member": "Sb", "note": "The program warned of one of its states in HSE06-D3(BJ).", "r²SCAN+rVV10": -0.93, "HSE06-D3(BJ)": -0.8, "rev-vdW-DF2": -1.02, "RPBE": -1.23}, {"member": "Te", "note": "The program warned of one of its states in HSE06-D3(BJ).", "r²SCAN+rVV10": -1.46, "HSE06-D3(BJ)": -1.41, "rev-vdW-DF2": -1.39, "RPBE": -1.54}], "agreement": {"margin": 0.03, "all methods but RPBE": {"on_each_member's_sign": {"agree": 10, "disagree": 0}, "on_each_pair's_order": {"agree": 39, "disagree": 4, "too_close_to_tell": 2}}, "all methods": {"on_each_member's_sign": {"agree": 10, "disagree": 0}, "on_each_pair's_order": {"agree": 37, "disagree": 4, "too_close_to_tell": 4}}, "HSE06-D3(BJ) against r²SCAN+rVV10": {"on_each_member's_sign": {"agree": 10, "disagree": 0}, "on_each_pair's_order": {"agree": 40, "disagree": 2, "too_close_to_tell": 3}, "mean_difference": -0.024, "mean_absolute_difference_as_percent_of_the_mean_size": 12.1, "mean_absolute_difference_in_changes_between_members_as_percent_of_their_mean_size": 23.9}, "rev-vdW-DF2 against r²SCAN+rVV10": {"on_each_member's_sign": {"agree": 10, "disagree": 0}, "on_each_pair's_order": {"agree": 42, "disagree": 1, "too_close_to_tell": 2}, "mean_difference": -0.018, "mean_absolute_difference_as_percent_of_the_mean_size": 7.7, "mean_absolute_difference_in_changes_between_members_as_percent_of_their_mean_size": 13.3}, "RPBE against r²SCAN+rVV10": {"on_each_member's_sign": {"agree": 10, "disagree": 0}, "on_each_pair's_order": {"agree": 40, "disagree": 1, "too_close_to_tell": 4}, "mean_difference": -0.189, "mean_absolute_difference_as_percent_of_the_mean_size": 23.4, "mean_absolute_difference_in_changes_between_members_as_percent_of_their_mean_size": 19.8}}}]}